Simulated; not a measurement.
{"subject": "Segregation of F as an interstitial to the metastable form of the coincidence interface of tetragonal MoSi2(110) with O-terminated α-quartz SiO2(0001)", "series": ["Guests as interstitials at the metastable form of the coincidence interface of tetragonal MoSi2(110) with O-terminated α-quartz SiO2(0001), in which the guest changes", "F as an interstitial at the interfaces of MoSi2 (C11b), in which the other material or the faces that meet changes"], "method": "Plane-wave PAW r²SCAN, at a cutoff of 570 eV, with no spin–orbit coupling, zero-point energy or entropy. The periodic cell has 260 sites and one guest for every 1.59 nm² of the interface, 13.6 Å from its images. Its size is fixed, and its second interface, whose atoms are held, is 11.6 Å away across the MoSi2. The learned potential PET-MAD proposed forms at the interface from 66 starts. r²SCAN relaxed 6 of those forms, mostly the likeliest to be lowest. The perfect crystal, in a cell of 81 sites, was searched likewise. The potential also started the guest on the host's sites, with that atom pushed into a hole or onto the face, and in further holes. Forms that DFT found lower from those are included. Throughout, the perfect crystal included, the guest is an added atom. It may prefer another sort of site, which isn't compared here. A guest beside a vacancy wasn't tried, and a large one may lie lower there. Nor was it tried on the sites of the SiO2 or inside that, where it may lie lower. Relaxations ran to 0.015 eV/Å, looser than the program's default, on 2 k-points with a Gaussian smearing of 0.25 eV. Each energy is a single point on 16 k-points, at a smearing of 0.15 eV, with a search for lower electronic states, extrapolated to no smearing. In those the program solves a few k-points and interpolates to the rest, which isn't its default, and the search's trials take a coarser mesh. The other cells' meshes are about as dense. The other methods are such single points on r²SCAN's lowest structures, scaled to their own volume of MoSi2: PBEsol (510 eV, lengths × 0.9978) and RPBE (510 eV, lengths × 1.0101). Neighbours are an element's atoms up to 1.25 times as far as its nearest. A segregation energy is a form's energy less that of the guest's lowest form in the perfect crystal, so a negative one means that the interface binds it. The perfect crystal's lowest form was also relaxed in r²SCAN in a cell of 432 sites. That changes its lowest energy by -0.17 eV in r²SCAN, -0.16 eV in PBEsol and -0.16 eV in RPBE, and the segregation energies count from there. Whether the guest would dissolve or precipitate isn't tested.", "known_errors": "In our tests on 6 cases at interfaces, twice the area moved the lowest segregation energy by 0.04 eV on average (8% of the mean size, and at most 0.11 eV), and the change in the work of separation by 0.07 eV on average (8% of the mean size, and at most 0.18 eV). Harder searches on other potentials found a form over 0.05 eV lower, in the bulk or at the interface, in none of 20 random cases, and on the faces in 4 of 20. None of those tests had a compound wire or SiO2. An added guest in a conducting compound has many forms. In MoSi2 and WSi2 a defect's energy can converge slowly with the cell's size. So a weak binding's sign may differ at a lower coverage. ", "lab_check": "Too few measurements could be compared to pass or fail our segregation energies at interfaces. Against the only one, a loosely measured enthalpy at Al's interface with Al₂O₃, r²SCAN bound the guest too weakly, by 57% of the measured size.", "clean_interface": {"method": "r²SCAN", "surface_cells_of_wire_and_partner": [9, 7], "angle_between_their_shortest_lattice_vectors_deg": 19.0, "wire_strain_percent": 0, "partner_principal_strains_percent": [4.4, 4.0], "wire_thickness_A": 11.6, "partner_thickness_A": 11.4, "wire_atoms_in_a_full_layer": 27, "wire_atoms_added_at_the_interface": 6, "wires_outer_layers": [{"atoms": 6, "spacing_from_the_partners_first_layer_A": 0.78}, {"atoms": 27, "spacing_from_the_partners_first_layer_A": 2.94}], "pairs_across_the_interface": {"Mo-O": {"shortest_A": 1.95, "within_2.64_A": {"pairs_per_nm2": 1.3, "mean_A": 2.05}}, "Mo-Si": {"shortest_A": 3.42}, "Si-O": {"shortest_A": 1.62, "within_2.12_A": {"pairs_per_nm2": 7.5, "mean_A": 1.64}}, "Si-Si": {"shortest_A": 2.99}}, "work_of_separation_J_m2": 5.2, "parted_face": "The faces keep the interface's own arrangement or number of atoms, so they aren't both perfect.", "work_of_adhesion_against_a_perfect_face_J_m2": 4.78, "work_of_parting_one_layer_within_the_wire_J_m2": 3.61, "bonds_that_the_partners_bare_face_formed_A": {"O-O": [1.46, 1.46, 1.59, 1.61, 1.62]}, "partner": "Every layer of it has distorted, by 0.37 to 0.95 Å.", "found_by": "learned potentials' searches over translations and the number of the wire's formula units, with the lowest forms relaxed in r²SCAN. The orientation and termination were chosen, and the interface was kept sharp.", "antisites": "The clean interface already has Mo near a site of the crystal's Si (1.1 Å from the plane). Sites here are named by their atoms in the clean cell. So a guest or vacancy in such an atom's place is really on the other sublattice, and its binding includes that antisite's removal, while the other element in its place restores the crystal's order."}, "doubts": ["Some of these results are doubtful; see the notes after them."], "in_the_perfect_crystal": [{"form": "interstitial", "r²SCAN": {"nearest_site_of_the_clean_cell_A": 0.96, "guest_to_neighbours_A": {"Si": [1.57], "Mo": [1.97]}, "guest_Voronoi_volume_A3": 10.6, "largest_move_of_the_host_A": 0.62, "guest_Bader_charge_e": -0.98}}, {"form": "interstitial", "r²SCAN": {"nearest_site_of_the_clean_cell_A": 1.03, "guest_to_neighbours_A": {"Si": [1.68], "Mo": [2.13, 2.13]}, "guest_Voronoi_volume_A3": 10.2, "largest_move_of_the_host_A": 0.65, "guest_Bader_charge_e": -0.97, "above_the_lowest_eV": 0.08}}], "at_the_interface": [{"form": "interstitial, 1.0 Å from the plane, towards the SiO2", "such_places_per_nm2": 0.63, "r²SCAN": {"nearest_site_of_the_clean_cell_A": 1.9, "guest_to_neighbours_A": {"Si": [1.72], "Mo": [2.25]}, "guest_Voronoi_volume_A3": 15.2, "largest_move_of_the_host_A": 0.3, "guest_Bader_charge_e": -0.88, "segregation_energy_eV": -6.83}}, {"form": "interstitial, 1.0 Å from the plane, towards the SiO2", "such_places_per_nm2": 0.63, "r²SCAN": {"nearest_site_of_the_clean_cell_A": 2.03, "guest_to_neighbours_A": {"Si": [1.65]}, "guest_Voronoi_volume_A3": 15.8, "largest_move_of_the_host_A": 0.38, "guest_Bader_charge_e": -0.91, "segregation_energy_eV": -6.78}}, {"form": "interstitial, 1.3 Å from the plane, towards the SiO2", "such_places_per_nm2": 0.63, "r²SCAN": {"nearest_site_of_the_clean_cell_A": 1.89, "guest_to_neighbours_A": {"Si": [1.61]}, "guest_Voronoi_volume_A3": 16.8, "largest_move_of_the_host_A": 0.33, "guest_Bader_charge_e": -0.9, "segregation_energy_eV": -6.73}}, {"form": "interstitial, 0.7 Å from the plane, towards the SiO2", "such_places_per_nm2": 0.63, "r²SCAN": {"nearest_site_of_the_clean_cell_A": 1.98, "guest_to_neighbours_A": {"Si": [1.64]}, "guest_Voronoi_volume_A3": 17.2, "largest_move_of_the_host_A": 0.34, "guest_Bader_charge_e": -0.9, "segregation_energy_eV": -6.63}}, {"form": "interstitial, 1.4 Å from the plane, towards the SiO2", "such_places_per_nm2": 0.63, "r²SCAN": {"nearest_site_of_the_clean_cell_A": 1.73, "guest_to_neighbours_A": {"Si": [1.6]}, "guest_Voronoi_volume_A3": 14.8, "largest_move_of_the_host_A": 0.49, "guest_Bader_charge_e": -0.91, "segregation_energy_eV": -6.4}}, {"form": "interstitial, 1.3 Å from the plane, towards the SiO2", "such_places_per_nm2": 0.63, "r²SCAN": {"nearest_site_of_the_clean_cell_A": 1.83, "guest_to_neighbours_A": {"Si": [1.62]}, "guest_Voronoi_volume_A3": 16.5, "largest_move_of_the_host_A": 0.51, "guest_Bader_charge_e": -0.91, "segregation_energy_eV": -6.35}}], "lowest_form": {"segregation_energy_eV": {"r²SCAN": -6.83, "PBEsol": -6.71, "RPBE": -6.52}, "agreement": "The methods agree on the sign. In r²SCAN, PBEsol and RPBE the interface binds the guest. They span 0.31 eV, or 5% of the largest."}, "cohesion": {"method": "The cell is parted between its two materials by 13 Å of vacuum, with a dipole correction, and relaxed. The change in the work of separation is the guest's energy on the faces less that in its lowest form at the interface (Rice and Wang's measure), so a positive one strengthens it and a negative one embrittles it. This is ideal brittle parting, with no plasticity, and it matters only as far as the guest gathers there. r²SCAN relaxed 5 of the potential's forms on the faces. The two materials stay joined at the cell's second interface.", "lab_check": "This sort missed its lab check, of the sign of a guest's effect on adhesion. With the guest in the lowest form that counted on either face, r²SCAN (in some cases r²SCAN+rVV10) had the right sign in 12 of 13 cases where it lowers a measured adhesion, and in 6 of 11 where it raises one (3 of 11 before we found values on oxides' faces unsound, and stopped counting them). With the guest kept on the wire's face those were 9 of 13 and 9 of 11. Most of the measurements are loose, and a bare face can be far more reactive than a real one.", "doubts": ["The bare oxygen-rich face is far more reactive than a real one, and the lowest way of pairing its oxygens wasn't searched for.", "Some of these results are doubtful; see the notes after them."], "with_the_guest_on_the_face_of_the_wire": {"form": "added, 1.2 Å beyond the outermost plane of the face of MoSi2, with an atom of Si pushed out of its site", "r²SCAN": {"site_without_the_guest": {"neighbours": "2 Si at a mean 2.33 Å and 2 Mo at a mean 2.87 Å"}, "guest_to_the_pushed_atom_A": 1.6, "guest_off_that_site_A": 3.1, "guest_to_neighbours_A": {"Si": [1.6]}, "largest_move_of_the_host_but_for_the_pushed_atom_A": 0.92, "guest_Bader_charge_e": -0.88, "change_in_work_function_eV": -0.09, "segregation_energy_eV": -6.98}, "change_in_work_of_separation_eV_per_guest": {"r²SCAN": -0.15, "PBEsol": -0.34, "RPBE": -0.45}, "at_this_coverage": {"r²SCAN": {"J_m2": -0.02, "percent_of_the_clean_work": -0.3}}, "agreement": "The methods agree on the sign. In r²SCAN, PBEsol and RPBE it lowers the work of this parting, which may not be the easiest. They span 0.30 eV, or 67% of the largest."}, "with_the_guest_on_the_face_of_the_other_material": "No value is given. That parting may be the easier one.", "notes_on_the_results": {"doubts": ["In r²SCAN, PBEsol and RPBE, on the faces, the cell without the guest is magnetic, and the guest can change its moments.", "The clean MoSi2 parts more easily within itself, so this isn't where the joint would break, and its own atoms may also gain by staying on the other face.", "So its faces are metastable, and the value of a guest that disturbs them is unsure by up to about 1.0 eV."]}}, "structure": {"about": "The lowest form at the interface, relaxed in r²SCAN, in Å, from the guest outwards. The interface is normal to z.", "cell": [[13.552, 0.0, 0.0], [6.744, 11.755, 0.0], [-0.349, -0.021, 22.942]], "atoms": "F 0.00 0.00 0.00; Si -0.89 -1.44 -0.30; Mo 0.92 -0.08 -2.05; O 0.16 -2.45 0.42; O -2.14 -1.20 0.71; O 2.49 0.52 0.40; O 0.94 0.83 2.53; Si 1.95 1.57 1.52; O -1.75 0.97 2.13; O 1.10 2.79 0.85; Si 0.22 3.11 -0.48; Si -2.87 0.03 1.44; Si -1.40 1.20 -2.69; Mo -1.22 -1.41 -2.75; Si -0.54 0.96 3.20; Si 3.49 -0.45 -0.47; Si 1.02 -3.28 1.50; Mo 0.86 2.53 -2.70; O 2.05 -2.30 2.29; O -3.71 0.99 0.46; Si 0.97 -2.73 -2.70; O -1.15 3.81 0.11; O -0.74 -0.33 4.13; Mo 3.14 -1.31 -2.68; Si 3.14 1.30 -2.71; Si -3.51 -0.16 -2.67; O 3.22 2.20 2.24; O -3.94 -0.64 2.44; O -0.63 2.36 4.00; O -0.04 -4.04 2.44; Si -4.35 2.12 -0.49; O 1.98 -4.39 0.79; O 4.86 -0.41 0.40; Si -1.39 3.82 -2.76; Si -0.15 -0.74 -4.91; Si -1.19 -4.11 -2.63; O -1.89 -2.75 3.76; Si 3.38 -2.20 3.22; Mo -3.66 2.47 -2.75; Si -3.51 -2.74 -2.71; Si -0.19 1.85 -4.91; Si -1.34 -1.66 4.82; O 3.24 -0.89 4.14; Mo 2.06 0.56 -4.89; Si -1.55 -4.15 3.01; Si -2.05 4.89 0.94; O -3.03 4.09 1.95; O -2.68 -4.42 1.88; Mo -2.45 0.53 -4.95; O -4.58 -3.35 0.37; O 4.76 -2.08 2.36; Si 3.29 3.86 -2.66; Si 2.07 -2.05 -4.94; Si 3.29 -3.96 -2.64; Si 2.30 -5.32 -0.49; Si 0.87 5.14 -2.65; Si -2.42 -2.08 -4.97; Si -0.02 3.68 4.71; Mo -0.16 -3.39 -4.93; O 0.43 4.79 3.61; Si 4.58 2.49 3.06; Mo 1.07 -5.36 -2.60; O -0.10 -2.29 5.62; Si 5.78 -1.38 1.33; Si 5.51 -0.06 -2.64; Si -5.65 -2.45 -0.46; O -1.00 5.87 1.67; Si -3.88 -4.77 0.83; Si 2.07 3.18 -4.94; Si -5.42 -0.57 3.07; Si -2.47 3.15 -4.97; O -2.60 -1.18 5.74; O -3.27 -5.52 -0.46; O 4.82 1.26 4.09; Si 4.03 0.21 5.04; O 3.54 -3.55 4.08; O -3.05 5.73 -0.05; O 1.32 3.23 5.52; Mo -5.79 -1.48 -2.68; Si -5.89 1.13 -2.66; Si 4.34 -0.76 -4.91; Mo 5.46 2.55 -2.74; O -4.28 3.10 4.01; Mo -0.19 4.46 -4.93; O 2.92 1.05 5.89; O 5.84 2.64 2.07; Si -3.57 5.02 -2.74; Si -4.31 4.31 2.94; Si 4.34 1.87 -4.90; O -5.48 0.73 4.00; Si -4.70 -0.78 -4.91; Mo -3.51 -5.33 -2.60; O -1.50 -5.38 4.04; O -6.63 -0.46 2.00; O 4.33 3.87 3.85; O -3.63 1.28 5.82; Si -4.72 1.84 -4.92; Si 2.09 -4.69 -4.88; O -5.62 -1.92 3.90; Si -4.84 1.88 4.91; O 1.47 -4.47 5.38; Si -2.42 -4.71 -4.86; O -1.20 4.25 5.67; Si 2.00 2.21 6.57; Si 0.84 -3.36 6.38; Si 0.96 -0.10 -7.21; Si -2.99 0.07 6.69; Mo 4.34 -3.36 -4.92; Si -1.31 1.19 -7.18; Si 2.90 -4.87 4.75; Mo -1.30 -1.42 -7.18; O -7.00 -2.53 0.49; O 5.95 4.51 0.21; Si -5.77 -4.08 -2.66; Mo -4.68 -3.39 -4.91; O -1.62 0.53 7.40; Mo 5.45 5.05 -1.60; O 0.80 1.55 7.42; Mo 0.94 2.51 -7.16; O -5.06 -5.61 1.63; Si 0.94 -2.72 -7.22; Si 6.84 3.53 1.15; O 2.05 -2.58 7.08; Si 2.09 5.78 -4.89; O 5.13 -0.57 5.94; Mo 4.31 4.48 -4.93; Si 3.19 1.19 -7.18; Mo 3.21 -1.42 -7.15; Si -2.45 5.78 -4.94; Si -3.56 -0.11 -7.20; O -4.71 -3.96 5.16; O 7.83 2.56 0.29; Mo 6.59 0.52 -4.93; Si -6.05 -3.32 4.53; Si -1.31 3.81 -7.21; Si -1.30 -4.02 -7.19; Si -0.34 0.87 8.33; Mo -3.59 2.52 -7.19; O -2.76 -3.98 6.91; Si 4.71 5.08 4.85; O -0.12 -4.15 7.40; Si -3.58 -2.74 -7.22; O -6.60 -4.34 3.41; O 3.39 5.54 5.66; O 2.98 3.08 7.55; Si -2.05 5.21 6.66; Si -6.94 -2.08 -4.90; Si 3.22 3.82 -7.19; Si 6.55 3.16 -4.91; O -4.09 -0.39 7.79; Si 3.21 -4.02 -7.17; Si 0.94 5.12 -7.17; Si -3.98 -4.85 6.28; Si -6.39 -5.71 2.57; Si -8.10 -2.75 -2.66; Si 7.65 3.83 -2.70; Mo 0.96 -5.34 -7.20; Si 5.48 -0.11 -7.17; O 0.28 -0.38 9.14; Si -1.60 -4.27 8.00; Si 3.18 -2.62 8.25; O 7.86 4.36 2.11; O 4.65 -2.60 7.55; O -3.15 4.40 7.54; Si -5.83 1.18 -7.16; Mo -5.82 -1.43 -7.16; Mo 5.46 2.50 -7.15; O 5.88 4.55 5.84; Si -0.18 -0.73 -9.48; Si -3.60 5.11 -7.20; O -7.23 -3.00 5.59; Mo -3.55 -5.33 -7.19; Mo 2.09 0.54 -9.39; Si -0.17 1.83 -9.50; O 5.56 2.53 7.53; Mo -2.45 0.56 -9.38; Si -6.95 -4.69 -4.92; O -0.88 1.88 9.50; O 7.48 2.41 5.80; O 3.04 -1.37 9.23; Si 4.26 2.74 8.46; Si 2.12 -2.04 -9.48; Si -2.42 -2.06 -9.46; O -1.75 -3.28 9.28; Si 6.57 5.76 -4.86; Mo -0.16 -3.35 -9.44; O -6.48 -1.47 7.53; Si 6.65 3.43 6.71; Si -5.79 -4.02 -7.20; Mo -8.09 -5.34 -2.79; Si 2.04 3.12 -9.39; Si -5.36 -0.97 8.57; Si -2.47 3.13 -9.45; Si 4.30 -0.77 -9.38; O 3.89 1.50 9.47; Si 5.44 5.12 -7.18; O -5.10 -5.22 7.37; Mo -0.21 4.46 -9.38; O 3.01 -4.00 9.11; Si -7.78 -1.90 6.65; Si -4.45 4.10 8.48; O -1.79 -5.79 8.52; O -4.23 2.70 9.25; Si 4.31 1.84 -9.51; Si -4.72 -0.78 -9.46; O 0.84 5.02 9.31; Si -4.69 1.85 -9.51; Si 2.07 -4.66 -9.50; Si 0.62 -0.23 10.83; Mo 4.35 -3.36 -9.39; Si -2.43 -4.69 -9.54; O -4.87 -2.15 9.63; Mo 8.82 4.47 -4.93; Mo -4.68 -3.36 -9.46; Si -8.09 -2.73 -7.19; Si -1.67 1.26 11.02; Si 7.73 3.82 -7.18; Mo 4.34 4.44 -9.41; Si 2.77 1.21 10.88; Si 2.08 5.77 -9.49; Si -2.45 5.79 -9.43; O 4.73 3.82 9.62; O -6.14 0.08 9.59; Mo 6.61 0.54 -9.38; Mo -1.68 -1.37 11.36; Mo 0.56 2.46 11.32; O 9.41 5.74 3.65; O 7.71 4.17 7.66; Si 0.64 -2.74 11.33; Mo 2.94 -1.39 11.22; Si -1.65 -3.89 10.92; Si 6.58 3.04 -9.33; Si -6.33 -5.49 8.36; Si -6.93 -2.07 -9.42; Si 2.93 -4.00 10.80; Si -3.81 -0.08 11.41; Mo -8.07 -5.33 -7.17; Si -3.89 -2.73 11.07; Mo -3.89 2.42 11.18; Si 0.56 5.02 10.99; Si -1.63 3.83 11.39; O -6.60 -4.23 9.36; O -7.72 -5.80 7.60; Si 2.71 3.80 11.46; Mo 0.57 -5.29 11.25; O -9.60 -5.42 5.84; Si 4.92 5.47 10.11; Mo 5.10 2.37 11.27; Si -6.94 -4.71 -9.47; Si 5.45 -0.11 -11.43; Si -6.23 1.19 11.01; Si 6.55 5.87 -9.47; Mo -6.21 -1.41 11.29; Si -3.90 5.26 11.21; Mo -3.91 -5.36 11.29; Si -6.21 -4.15 11.04; Mo 8.86 4.45 -9.51; Si 7.07 4.18 -11.29; O 8.89 5.21 9.67; Si -8.39 -2.83 11.40; Mo -8.42 -5.37 11.37"}, "notes_on_the_results": {"doubts": ["The clean interface is only metastable. ", "In r²SCAN, at the interface, the cell without the guest is magnetic, which may be an artefact."]}, "run_times": ["relaxations with the learned potential PET-MAD, which propose the guest's sites, 4 runs (81 to 260 atoms): 161 to 1,335 s each on 16 vCPUs (AMD EPYC, Intel Xeon).", "r²SCAN relaxation, 24 runs (81 to 82 atoms): 83 to 227 s each on 8 vCPUs (AMD EPYC).", "r²SCAN single point, with a search for lower electronic states, in the DFT code, 5 runs (81 to 82 atoms): 350 to 1,269 s each on 8 vCPUs (AMD EPYC, Intel Xeon).", "PBEsol stresses of the perfect crystal, for its lattice, in the DFT code (3 atoms): 20 s on 16 vCPUs (AMD EPYC).", "PBEsol single point, with a search for lower electronic states, in the DFT code, 4 runs (81 to 82 atoms): 134 to 253 s each on 8 vCPUs (AMD EPYC).", "RPBE stresses of the perfect crystal, for its lattice, in the DFT code (3 atoms): 19 s on 16 vCPUs (AMD EPYC).", "RPBE single point, with a search for lower electronic states, in the DFT code, 4 runs (81 to 82 atoms): 151 to 245 s each on 8 vCPUs (AMD EPYC).", "r²SCAN relaxation, 10 runs (260 to 261 atoms): 286 to 691 s each on 16 vCPUs (AMD EPYC, Intel Xeon).", "r²SCAN single point, with a search for lower electronic states, in the DFT code, in which at least one calculation stopped for want of memory (260 atoms): 1,854 s on 32 vCPUs (Intel Xeon).", "r²SCAN single point, with a search for lower electronic states, in the DFT code, 3 runs (260 to 261 atoms): 69 to 287 s each on one H200.", "r²SCAN single point, with a search for lower electronic states, in the DFT code, 3 runs (261 atoms): 1,329 to 1,503 s each on 60 vCPUs (AMD EPYC).", "r²SCAN single point, with a search for lower electronic states, in the DFT code, 6 runs (261 to 433 atoms): 63 to 511 s each on one H100.", "PBEsol single point, with a search for lower electronic states, in the DFT code, 5 runs (261 to 433 atoms): 28 to 154 s each on one H100.", "PBEsol single point, with a search for lower electronic states, in the DFT code, 2 runs (260 atoms): 34 to 120 s each on one H200.", "RPBE single point, with a search for lower electronic states, in the DFT code, 5 runs (261 to 433 atoms): 26 to 178 s each on one H100.", "RPBE single point, with a search for lower electronic states, in the DFT code, 2 runs (260 atoms): 47 to 135 s each on one H200.", "r²SCAN relaxation, 4 runs (260 to 261 atoms): 37 to 53 s each on one H200.", "r²SCAN relaxation, 7 runs (260 to 433 atoms): 38 to 164 s each on one H100.", "rev-vdW-DF2 stresses of the perfect crystal, for its lattice, in the DFT code (3 atoms): 36 s on 16 vCPUs (Intel Xeon).", "rev-vdW-DF2 single point, with a search for lower electronic states, in the DFT code, 2 runs (81 to 82 atoms): 183 to 249 s each on 8 vCPUs (AMD EPYC, Intel Xeon).", "rev-vdW-DF2 single point, with a search for lower electronic states, in the DFT code, 2 runs (432 to 433 atoms): 29 to 45 s each on one H100."]}